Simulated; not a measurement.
{"formula": "C23H14O", "space_group": "P-1", "property": "electric field gradients and quadrupole couplings", "method": {"name": "r²SCAN+rVV10", "program": "dft", "known_error": "In our tests on 74 crystals, 83 quadrupole couplings of various elements lay typically 10% from the measured ones, and within 25% four times in five, though small ones can be far off."}, "notes": ["The gradients are for atoms at rest. Vzz is the tensor's principal value of largest size. A coupling is the size of eQVzz/h, for the isotope's tabulated quadrupole moment Q (Stone, IAEA, INDC(NDS)-0833, 2021). A site's number counts its element's sites in the structure's order.", "Our tests had no ²H. Where water or a CH₃, NH₃ or NH₄ group turns, a measured coupling is an average, and can be far smaller."], "caution": "The crystal's structure or ground state is in some doubt; see the notes after the results.", "values": {"sites": {"C1": {"Vzz_1e21_V_per_m2": 3.27, "asymmetry": 0.12}, "C2": {"Vzz_1e21_V_per_m2": 2.89, "asymmetry": 0.17}, "C3": {"Vzz_1e21_V_per_m2": 3.3, "asymmetry": 0.13}, "C4": {"Vzz_1e21_V_per_m2": 2.74, "asymmetry": 0.17}, "C5": {"Vzz_1e21_V_per_m2": 2.64, "asymmetry": 0.42}, "C6": {"Vzz_1e21_V_per_m2": 3.19, "asymmetry": 0.06}, "C7": {"Vzz_1e21_V_per_m2": 2.96, "asymmetry": 0.18}, "C8": {"Vzz_1e21_V_per_m2": 2.49, "asymmetry": 0.38}, "C9": {"Vzz_1e21_V_per_m2": 3.08, "asymmetry": 0.14}, "C10": {"Vzz_1e21_V_per_m2": 2.93, "asymmetry": 0.36}, "C11": {"Vzz_1e21_V_per_m2": 3.42, "asymmetry": 0.06}, "C12": {"Vzz_1e21_V_per_m2": 2.01, "asymmetry": 0.42}, "C13": {"Vzz_1e21_V_per_m2": 2.58, "asymmetry": 0.06}, "C14": {"Vzz_1e21_V_per_m2": 2.76, "asymmetry": 0.13}, "C15": {"Vzz_1e21_V_per_m2": 4.52, "asymmetry": 0.12}, "C16": {"Vzz_1e21_V_per_m2": 2.81, "asymmetry": 0.05}, "C17": {"Vzz_1e21_V_per_m2": 2.63, "asymmetry": 0.03}, "C18": {"Vzz_1e21_V_per_m2": 2.79, "asymmetry": 0.23}, "C19": {"Vzz_1e21_V_per_m2": 2.95, "asymmetry": 0.34}, "C20": {"Vzz_1e21_V_per_m2": 2.81, "asymmetry": 0.14}, "C21": {"Vzz_1e21_V_per_m2": 2.94, "asymmetry": 0.12}, "C22": {"Vzz_1e21_V_per_m2": 2.77, "asymmetry": 0.42}, "C23": {"Vzz_1e21_V_per_m2": 2.78, "asymmetry": 0.24}, "H1": {"Vzz_1e21_V_per_m2": 2.91, "asymmetry": 0.06, "isotope": "2H", "quadrupole_coupling_size_MHz": 0.201, "highest_NQR_line_MHz": 0.154}, "H2": {"Vzz_1e21_V_per_m2": 2.85, "asymmetry": 0.08, "isotope": "2H", "quadrupole_coupling_size_MHz": 0.197, "highest_NQR_line_MHz": 0.152}, "H3": {"Vzz_1e21_V_per_m2": 2.87, "asymmetry": 0.07, "isotope": "2H", "quadrupole_coupling_size_MHz": 0.199, "highest_NQR_line_MHz": 0.152}, "H4": {"Vzz_1e21_V_per_m2": 2.89, "asymmetry": 0.06, "isotope": "2H", "quadrupole_coupling_size_MHz": 0.2, "highest_NQR_line_MHz": 0.153}, "H5": {"Vzz_1e21_V_per_m2": 2.89, "asymmetry": 0.08, "isotope": "2H", "quadrupole_coupling_size_MHz": 0.2, "highest_NQR_line_MHz": 0.154}, "H6": {"Vzz_1e21_V_per_m2": 2.9, "asymmetry": 0.07, "isotope": "2H", "quadrupole_coupling_size_MHz": 0.2, "highest_NQR_line_MHz": 0.153}, "H7": {"Vzz_1e21_V_per_m2": 2.84, "asymmetry": 0.06, "isotope": "2H", "quadrupole_coupling_size_MHz": 0.196, "highest_NQR_line_MHz": 0.15}, "H8": {"Vzz_1e21_V_per_m2": 2.73, "asymmetry": 0.06, "isotope": "2H", "quadrupole_coupling_size_MHz": 0.188, "highest_NQR_line_MHz": 0.144}, "H9": {"Vzz_1e21_V_per_m2": 2.92, "asymmetry": 0.05, "isotope": "2H", "quadrupole_coupling_size_MHz": 0.202, "highest_NQR_line_MHz": 0.154}, "H10": {"Vzz_1e21_V_per_m2": 2.86, "asymmetry": 0.08, "isotope": "2H", "quadrupole_coupling_size_MHz": 0.198, "highest_NQR_line_MHz": 0.152}, "H11": {"Vzz_1e21_V_per_m2": 2.77, "asymmetry": 0.07, "isotope": "2H", "quadrupole_coupling_size_MHz": 0.191, "highest_NQR_line_MHz": 0.147}, "H12": {"Vzz_1e21_V_per_m2": 2.88, "asymmetry": 0.07, "isotope": "2H", "quadrupole_coupling_size_MHz": 0.199, "highest_NQR_line_MHz": 0.153}, "H13": {"Vzz_1e21_V_per_m2": 2.88, "asymmetry": 0.07, "isotope": "2H", "quadrupole_coupling_size_MHz": 0.199, "highest_NQR_line_MHz": 0.153}, "H14": {"Vzz_1e21_V_per_m2": 2.91, "asymmetry": 0.06, "isotope": "2H", "quadrupole_coupling_size_MHz": 0.201, "highest_NQR_line_MHz": 0.154}, "O": {"Vzz_1e21_V_per_m2": -17.9, "asymmetry": 0.24, "Vzz_axis": "at 90° to its shortest bond (to C)", "isotope": "17O", "quadrupole_coupling_size_MHz": 11.1, "highest_NQR_line_MHz": 3.28}}}, "structure": {"cell": {"a": 7.897, "b": 9.438, "c": 9.7, "alpha": 101.34, "beta": 95.61, "gamma": 92.74}, "sites": [["C", "2i", 0.0142, 0.4676, 0.1679], ["C", "2i", 0.0814, 0.8153, 0.9712], ["C", "2i", 0.0889, 0.2371, 0.0431], ["C", "2i", 0.1013, 0.2607, 0.4532], ["C", "2i", 0.1206, 0.0053, 0.3396], ["C", "2i", 0.137, 0.3789, 0.1126], ["C", "2i", 0.1428, 0.3737, 0.5676], ["C", "2i", 0.1571, 0.5833, 0.8474], ["C", "2i", 0.1613, 0.1241, 0.4559], ["C", "2i", 0.1824, 0.8737, 0.3417], ["C", "2i", 0.2036, 0.7256, 0.918], ["C", "2i", 0.2474, 0.357, 0.6874], ["C", "2i", 0.2669, 0.1036, 0.577], ["C", "2i", 0.2863, 0.8484, 0.4619], ["C", "2i", 0.2946, 0.4879, 0.8002], ["C", "2i", 0.3125, 0.2213, 0.6938], ["C", "2i", 0.3275, 0.965, 0.58], ["C", "2i", 0.3492, 0.7131, 0.4674], ["C", "2i", 0.4183, 0.1956, 0.8136], ["C", "2i", 0.4324, 0.9426, 0.7004], ["C", "2i", 0.4499, 0.6921, 0.5863], ["C", "2i", 0.4746, 0.062, 0.816], ["C", "2i", 0.4922, 0.8057, 0.7011], ["H", "2i", 0.0501, 0.5786, 0.2204], ["H", "2i", 0.0215, 0.2764, 0.3606], ["H", "2i", 0.0389, 0.0233, 0.2489], ["H", "2i", 0.119, 0.9256, 0.0258], ["H", "2i", 0.0983, 0.4799, 0.5647], ["H", "2i", 0.1538, 0.7859, 0.2505], ["H", "2i", 0.1839, 0.1679, -0.0019], ["H", "2i", 0.2689, 0.4208, 0.1222], ["H", "2i", 0.3366, 0.7635, 0.9294], ["H", "2i", 0.3199, 0.6247, 0.3764], ["H", "2i", 0.4554, 0.2853, 0.9017], ["H", "2i", 0.4266, 0.2115, 0.2075], ["H", "2i", 0.4432, 0.9561, 0.0936], ["H", "2i", 0.4977, 0.5872, 0.5901], ["O", "2i", 0.4425, 0.5194, 0.8528]], "relaxed_in": "r²SCAN+rVV10", "starting_structure": "a measured one from the Crystallography Open Database"}, "ground_state": {"method": "r²SCAN+rVV10", "program": "dft", "energy_above_hull_meV_per_atom": 164, "magnetic_order": "none"}, "notes_on_the_results": {"notes": ["By Löwdin's projections, O's p orbital along the axis of Vzz holds 1.85 electrons, and the two across it 1.43 each on average. These counts move charge from anions to cations, so they compare only between sites with like neighbours, and to about 0.03 electron. In our tests such counts followed large changes of a gradient, but not always those of about 10%.", "The remaining notes are on the crystal's structure and ground state.", "Its volume ends 7% smaller than in the measured structure from which it began. The calculation leaves out thermal and zero-point expansion.", "In our tests on crystals of molecules, so narrow a gap in r²SCAN+rVV10 was typically 25 to 40% narrower than HSE06's, which may itself be too narrow."]}, "run_times": {"this_property": ["r²SCAN+rVV10 single point with electric field gradients (76 atoms, 60 k-points): 34 s on 16 vCPUs (AMD EPYC).", "r²SCAN+rVV10 single point (76 atoms, 60 k-points): 85 s on 16 vCPUs (Intel Xeon).", "Together these used 32 vCPU-minutes."]}}